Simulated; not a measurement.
{"film": "amorphous InGaZnO₄ (cooled at 270 K/ps)", "defect": "an oxygen vacancy", "series": "Oxygen vacancies in amorphous InGaZnO₄ (cooled at 270 K/ps), from site to site", "method": "Plane-wave PAW DFT in our DFT code, at the one k-point (¼, ¼, ¼) and at the film's own fixed lattice. r²SCAN found the structures, with the middle of a smooth cutoff at 330 eV in the searches and then at 540 eV. HSE06, DD-PBE0 and HISS are single points at those structures, at 510 eV. DD-PBE0 has 1/ε∞ = 0.279 of exact exchange, by the film's calculated ε∞, and HISS is a double range-separated hybrid. An even number of electrons was relaxed without spin, and then tested for a lower magnetic state in r²SCAN, but in the hybrids only at saddles with a narrow gap. \"HSE06, relaxed\" is no single point, but has each structure converged again in HSE06. At each charge DFT relaxed starting structures about the site, and for a full shell that stayed there a learned potential proposed more. The lowest form at the site was taken, which needn't be the lowest in the cell. Where hops were searched, it then settled, step by step, into any lower minimum that it reaches with its electrons kept, either over less than 0.2 eV or, if that minimum is no hop away, by a way no higher than its lowest hop. Values are for the settled form unless they say otherwise. A vacancy lies at that O site of the perfect film which is left over when all O are matched to those by the least movement, so it can move while trapped electrons stay on some of the same metals. An ionised one often settles at another site, and its main level then includes that move. Annealing, which wasn't done, would let an ionised one find lower sites and the glass close up further about it, and so raise its levels. A formation energy has the Fermi level at the conduction edge, counts O from ½O₂ and H from ½H₂ at rest, and has Kumagai and Oba's correction for a charge's images. A level (q/q′) is the Fermi level at which those charges tie. Levels are counted from the same method's conduction edge in the perfect cell, with its atoms at rest, so a negative one is in the gap and a positive one in the band. That edge is at Γ, from a 2×2×2 mesh. Electrons that spread over more than a quarter of the atoms are the band's, and give no value. Atoms' shares and charges, lengths and harmonic wavenumbers are r²SCAN's. A free energy adds the ideal gas and three modes for each atom that comes or goes, and no other change in the film's vibrations or edges. To see whether the glass itself had relaxed, each full shell's form was undone, with any missing O put back in the best of up to 25 holes. A form one hop away wasn't, and may include such a gain. It's the end of one of the lowest few hops, and others may end lower. In, Ga and Zn count as bonded to O within 2.65, 2.35 and 2.5 Å, and to H within 2.45, 2.2 and 2.25. A bond to O is broken or made if it passes that by 0.15 Å on both sides. Coordinates are in Å from the O, the vacant site, the H or the middle of two H.", "film's_making": "The film is modelled by 8 cubic, periodic and stoichiometric cells of 168 atoms, with no surface and no hydrogen of their own. A learned potential cooled each from a melt, at 270 K/ps from 1,900 to 700 K, at no pressure. r²SCAN relaxed the cells to zero pressure, though a cube keeps a shear stress of about 1 GPa, and aged them: it put a vacancy (neutral, and +2) or a proton at each O, or a hydride beside each metal atom, relaxed, undid that and relaxed again, and kept any form that was over 0.04 eV lower with no O–O or metal–metal bond. A wider search can still find lower ones. A sputtered or ALD film isn't made so, and its structure may differ.", "known_errors": "At 34 sites r²SCAN's search was repeated with twice the effort and another seed. Of their 60 forms, 49 kept their energy within 0.05 eV. Seven came out lower, by up to 0.4 eV (about 30% of r²SCAN's gap), and four higher, by up to 0.75. Forms in five compositions were relaxed again in cells eight times as large, in r²SCAN at the lower cutoff and with no new search. Some bare vacancies then gave their electrons to the band, and fell by 0.4 to 1.5 eV (30% of r²SCAN's gap or more), so the small cell can hold forms that a film wouldn't. They were all three neutral ones whose filled level lay within 0.3 eV of the conduction edge, three of 13 from there to 0.7, and seven of nine at +1 within 0.6, but none of 13 deeper forms. With electrons kept at the defect, 39 levels moved by 0.05 eV (root mean square; 4% of that gap), and 81 formation energies by 0.06, but 20 others, in which more than five atoms move over 0.5 Å, by 0.18 (15%). At the same structures, 16 r²SCAN levels differed in VASP by 0.04 eV, and 40 formation energies by 0.07 (root mean squares; 3 and 5% of the gap). From each method's conduction edge, 29 levels lay on average 0.57 eV higher in r²SCAN than in the RPA with G₀W₀'s edge, and 0.40 higher in HSE06 (19 and 14% of G₀W₀'s gap). DD-PBE0's and HISS's differed from the RPA's by 2 and 5% of it (root mean squares), though their gaps are 17% wider. Where the ionised vacancy barely stays at its site, how far it settles depends on the search. ", "lab_check": "We found no measured thermodynamic level or formation energy of this defect in an amorphous film, so those and their trends with composition are unchecked. In crystalline ZnO, each method makes the vacancy deep, with no stable +1 charge, as is observed. Its filled level's depth there was 32% (1.0 eV) less than its absorption peak's energy in HSE06, which misses our bar of 0.8 eV, and 9 to 11% less in DD-PBE0 and HISS. With no bar set, 53 neutral vacancies' filled levels in amorphous InGaZnO₄ were compared with the mean optical depths of states in two sorts of transistor, which were put down to vacancies only by comparison with DFT. On average HSE06's were 17 and 31% too shallow, DD-PBE0's 36 and 13% too deep, and HISS's within 15%. HSE06's gap of amorphous InGaZnO₄ is 21% under measured ones, and DD-PBE0's and HISS's are 8 to 9% over.", "cell": {"atoms": "In24 Ga24 Zn24 O96", "side_Å": 13.01, "film's_density_g/cm³": 5.75}, "site": "cell 3, site 101 (In2Ga), an O that was chosen at random, apart from its cell's others", "that_O_in_the_perfect_film": {"its_metals_(and_how_many_O_each_has)": "Ga at 1.82 Å (4 O), In at 2.13 Å (5 O), In at 2.18 Å (5 O)", "Bader_charge_e": -1.31, "electron's_potential_energy_over_the_mean_at_O_eV": 0.07, "atoms_within_3.5_Å_xyz": "O 0.00 0.00 0.00; Ga -1.48 -0.40 0.99; In 0.99 1.74 -0.73; In 0.97 -1.86 0.59; O -1.11 -2.30 1.11; O 0.50 2.75 1.08; O 1.47 -1.02 2.42; O -1.59 0.67 2.49; O -3.03 -0.74 0.13; O 2.68 0.82 -1.40; O 1.99 -2.17 -1.15; Ga -0.62 2.32 2.48"}, "cell's_gap_eV": {"r²SCAN": 1.24, "HSE06": 2.32, "DD-PBE0": 3.29, "HISS": 3.19, "HSE06, relaxed": 2.4}, "calculated_static_permittivity_in_the_correction": 12.3, "charges": [{"charge": "+2", "starting_structures": "25, of which 1 went to another place or bonding", "has_settled_at_another_O_site": {"its_metals_(and_how_many_O_each_has)": "Ga at 1.93 Å (4 O), Ga at 2.03 Å (5 O), In at 2.08 Å (5 O)", "Bader_charge_e": -1.32, "electron's_potential_energy_over_the_mean_at_O_eV": -0.07}, "from_the_chosen_site_Å": 3.01, "film's_change": {"furthest_move": "O by 2.37 Å", "move_over_0.5_Å": "10 O, 1 Ga, 1 Zn and 1 In", "bonds_broken": "3 In–O, 3 Ga–O and 2 Zn–O", "bonds_made": "4 In–O, 4 Ga–O and 1 Zn–O"}, "atoms_within_3.5_Å_xyz": "O 1.06 -1.16 0.03; Ga -0.03 -1.04 1.61; In -0.32 -1.04 -1.73; O 0.05 0.66 2.23; O -0.97 0.95 -1.93; O 2.06 1.99 0.51; In 2.91 0.05 0.11; O -1.45 -2.20 1.30; Ga 0.80 2.27 1.80; O -2.49 -1.23 -1.25; Ga -2.69 0.70 -1.32; O -0.33 -3.15 -1.29; O -2.89 1.86 0.12; Zn 1.18 -3.27 -0.05", "formation_energy_eV": {"r²SCAN": 2.36, "HSE06": 2.56, "DD-PBE0": 3.42, "HISS": 3.57, "HSE06, relaxed": 2.63}, "of_which_the_images'_correction_in_r²SCAN_eV": 0.29, "formation_energy_at_the_chosen_site,_before_it_settles_eV": {"r²SCAN": 3.25, "HSE06": 3.46, "DD-PBE0": 4.33, "HISS": 4.49, "HSE06, relaxed": 3.53}}, {"charge": "+1", "starting_structures": "6, of which 3 gave electrons to the conduction band and 2 trapped their charge elsewhere in the film", "trapped_electrons": {"of_the_highest_filled_level": "In with 4 O has 23% (and gains 0.36 e), In with 4 O has 16% (and gains 0.31 e)", "closest_of_those_metals": "In–In at 3.23 Å, against 3.83 in the perfect film"}, "film's_change": {"furthest_move": "Ga by 1.09 Å", "move_over_0.5_Å": "2 Ga, 2 In, 3 O and 1 Zn", "bonds_broken": "5 In–O, 2 Ga–O and 1 Zn–O", "bonds_made": "1 In–O, 2 Ga–O and 1 Zn–O"}, "trapped_electrons'_Kohn–Sham_level_eV": {"r²SCAN": -0.84, "HSE06": -1.41, "DD-PBE0": -2.3, "HISS": -1.97}, "formation_energy_eV": {"r²SCAN": 3.83, "HSE06": 3.83, "DD-PBE0": 4.29, "HISS": 4.56}, "of_which_the_images'_correction_in_r²SCAN_eV": 0.1}, {"charge": "0", "starting_structures": "27, of which 3 gave electrons to the conduction band", "trapped_electrons": {"of_the_highest_filled_level": "In with 4 O has 22% (and gains 0.64 e), In with 4 O has 16% (and gains 0.49 e)", "closest_of_those_metals": "In–In at 2.86 Å, against 3.83 in the perfect film"}, "film's_change": {"furthest_move": "In by 1.21 Å", "move_over_0.5_Å": "2 In, 2 Ga, 2 O and 1 Zn", "bonds_broken": "5 In–O, 1 Ga–O and 1 Zn–O", "bonds_made": "2 Ga–O and 1 Zn–O"}, "atoms_within_3.5_Å_xyz": "In 0.42 -0.80 0.39; In 1.06 1.75 -0.73; O -0.97 0.61 1.99; O -1.19 -2.15 1.23; O 1.69 -1.98 -1.03; O 1.58 -0.95 2.21; O -2.80 -0.72 -0.04; Ga -2.28 -0.57 1.72; O 0.67 2.86 1.06; O 2.99 0.91 -1.13; Ga -0.48 2.32 2.39", "trapped_electrons'_Kohn–Sham_level_eV": {"r²SCAN": -0.69, "HSE06": -1.28, "DD-PBE0": -2.15, "HISS": -1.78}, "formation_energy_eV": {"r²SCAN": 3.43, "HSE06": 3.15, "DD-PBE0": 3.21, "HISS": 3.56}}], "level_(+2/0)_from_the_conduction_edge_eV": {"r²SCAN": 0.53, "HSE06": 0.3, "DD-PBE0": -0.11, "HISS": -0.01}, "stable_charge_at_the_conduction_edge,_before_any_hop": {"r²SCAN": "+2", "HSE06": "+2", "DD-PBE0": "0", "HISS": "0"}, "those_methods_agree_on_it": false, "levels_with_every_charge_at_the_chosen_site_eV": {"(+2/0)": {"r²SCAN": 0.09, "HSE06": -0.16, "DD-PBE0": -0.56, "HISS": -0.47}, "(+2/+1)": {"r²SCAN": 0.58, "HSE06": 0.37, "DD-PBE0": -0.04, "HISS": 0.07}, "(+1/0)": {"r²SCAN": -0.4, "HSE06": -0.68, "DD-PBE0": -1.09, "HISS": -1.0}}, "correlation_energy_U_there,_the_second_electron's_level_less_the_first's_eV": {"r²SCAN": -0.98, "HSE06": -1.05, "DD-PBE0": -1.05, "HISS": -1.07}, "notes": ["At charge +2, it settled further once its search was pooled with another in this cell.", "At charge +1, the program warns of unconfirmed_state in HSE06, DD-PBE0, HISS and relaxed HSE06.", "At charge +1, relaxing in HSE06 led to another structure, with a move of 0.8 Å, so that has no value.", "At charge 0, relaxing in HSE06 led to another structure, with a move of 1.3 Å, so that has no value."], "note_on_the_runs": "A run of rough relaxations has up to four, with the time of all and the steps of the longest.", "run_times": ["rough r²SCAN relaxations of a search, in our DFT code, 38 runs (167 to 168 atoms): 48 to 711 s each on 8 vCPUs (AMD EPYC).", "relaxations with a learned potential, and not DFT, 2 runs (167 atoms): 5 to 7 s each on one shared H100.", "rough r²SCAN relaxations of a search, in our DFT code, 11 runs (167 to 168 atoms): 183 to 1,264 s each on 4 vCPUs (AMD EPYC, AMD EPYC 9755, Intel Xeon).", "r²SCAN relaxation and single point, in our DFT code, 7 runs (167 to 168 atoms): 203 to 815 s each on 8 vCPUs (AMD EPYC, AMD EPYC 9755).", "single points in HSE06, DD-PBE0, HISS, with the search for lower states, in our DFT code (167 atoms): 39 s on one H100.", "HSE06 relaxation and single point, in our DFT code (167 atoms): 54 s on one H100.", "single points in HSE06, DD-PBE0, HISS, with the search for lower states, in our DFT code, 4 runs (167 to 168 atoms): 39 to 187 s each on one H200.", "HSE06 relaxation and single point, in our DFT code, 4 runs (167 to 168 atoms): 22 to 72 s each on one H200.", "the molecule O₂ in each method, in our DFT code (2 atoms): 69 s on one H200.", "r²SCAN force constants by finite differences, in our DFT code (168 atoms): 227 s on 8 vCPUs (AMD EPYC).", "single points in r²SCAN, HSE06, DD-PBE0, HISS, with the search for lower states, in our DFT code (168 atoms): 120 s on one H200.", "single points in HSE06, with the search for lower states, in our DFT code (168 atoms): 39 s on one H200."]}